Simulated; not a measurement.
{"material": "amorphous SiO₂/largely crystalline HfO₂ with an oxide layer of 50% Gd and 50% Ta", "family": "dipole layers between amorphous silica and largely crystalline hafnia", "design": {"dopant": "Gd", "codopant": "Ta", "share": 50}, "added_cations_1e14_per_cm2": {"Gd": 3.63, "Ta": 3.63}, "method": "Learned potentials made this structure. NEP89 quenched the two films, and PET-MAD relaxed them, and then, with every mass set to 25 u, melted the middle of the stack at 5000 K, held it at 3200 K for 4.5 ps, cooled it to 1400 K in 9 ps and then to 100 K, and relaxed it. r²SCAN in VASP at 420 eV (PAW, Γ point, dipole correction) then relaxed it for up to 12 steps, towards 0.12 eV/Å. Atoms tagged 0 stayed where the potentials put them, and those tagged 2 moved as one body. A threshold shift is the vacuum step of a blank, which is the same stack with a layer of HfO₂, less this stack's. The learned potential is poor for open 4f shells, so it melted Y in place of Gd, and only the DFT relaxation tells the two apart. There Gd is trivalent, with its 4f electrons held in the core, so their levels are left out of the gap. Our DFT code has no PAW file of Eu, Gd or Yb with 4f in the core, so VASP calculated these cells. The undoped ones are our DFT code's.", "check_against_measurements": "This method missed its check: for six elements, differences between mean shifts were 0.32 V off, where 0.25 was allowed and predicting no change gives 0.44. That supports a large change's direction, and not its size. The other quantities are unchecked. Measured with Gd alone, in other stacks: about −0.35 V from a cap of unknown dose, though +0.11 V without the gate's silicon overlayer (Caraveo-Frescas et al., Applied Physics Letters, 2012).", "limits": "There is no silicon channel, gate metal or fixed charge, and the layer was put at the interface by hand. The potentials have no explicit long-range electrostatics. PET-MAD's energies favour large dipoles more than r²SCAN's do, so it probably exaggerates differences between layers. The slab's free faces can set its gap. The melt's height is fixed by an assumed volume for each oxide, which the added thickness mostly repeats.", "note": "This is one small glass. Its step scatters from glass to glass by 0.6 to 1.2 V, depending on the layer, so only the mean of many is a prediction. A state's shares are of its weight inside VASP's PAW spheres, and another division would give other shares.", "zero_of_the_shifts": "The blank only adds HfO₂ to HfO₂, which should shift nothing, yet its vacuum step lies 0.26 ± 0.05 V from that of the stack with no layer, for an unknown cause. So the zero of these shifts is unsure by about that much, and those from the blank were mostly more negative than the measured ones. This layer's mean shift is negative from the blank and positive from the stack with no layer, so the calculation doesn't show which way it moves a threshold.", "threshold_shift_of_all_cells_V": {"mean": -0.164, "standard_error": 0.07, "cells": 128, "mean_from_the_stack_with_no_layer": 0.1}, "r2SCAN": {"vacuum_step_hafnia_less_silica_eV": -1.582, "slab_gap_eV": 4.273, "highest_filled_state_shares": {"Si": 0.0, "O": 0.93, "Hf": 0.06, "Ta": 0.0, "Gd": 0.01}, "lowest_empty_state_shares": {"Si": 0.0, "O": 0.13, "Hf": 0.75, "Ta": 0.12, "Gd": 0.0}, "threshold_shift_V": -0.112, "largest_force_left_eV_per_angstrom": 0.175, "dopants": {"Gd": {"effective_coordination_number": 5.26, "oxygen_bond_angstrom": 2.295, "share_of_its_oxygens_on_Si": 0.59, "share_of_its_oxygens_on_Hf": 0.29}, "Ta": {"effective_coordination_number": 4.65, "oxygen_bond_angstrom": 1.91, "share_of_its_oxygens_on_Si": 0.18, "share_of_its_oxygens_on_Hf": 0.59}}, "Si_O_Si_bridges": 43, "oxygens_on_one_Si": 10, "O_O_bonds": 0}, "structure_from_the_learned_potentials": {"cell_angstrom": [10.5, 10.5, 30.0], "elements": "Si O O O O O Si O O O O O Si Si O Si O O O Si O O O Si O Si Si Si O O Si Si O Si Si Si O O O Si Si O Si O O Si O O O O O Si O Si O O O O Si O Si O Si O O O O O O O O O O O O O O O Hf Hf O O O O O Hf Hf Hf Hf O O O O O O O Hf O Hf Hf O Hf O Hf Hf O O O O O Hf O O O O O O Hf O O O Hf O O Hf Hf O Hf O O Hf O Hf Hf O Hf O O O O O O Hf Hf O Ta Gd O O O O Gd O O O Ta O O Gd Ta O O O O Gd Ta O O", "tags": "110111110011111110000100100001110110001000001000001010101010001011100111111222121221212111212211212222212221112112122112121111122212212211122211111111111111111111111111", "positions_angstrom": [[1.621, 1.686, 11.023], [1.53, 5.435, 12.823], [5.498, 1.942, 8.061], [5.208, 8.975, 12.316], [2.671, 7.887, 12.748], [3.716, 8.356, 10.118], [2.857, 7.013, 9.668], [3.692, 3.405, 18.876], [8.62, 5.064, 6.961], [3.021, 6.167, 8.267], [4.532, 9.724, 15.083], [8.215, 4.102, 11.669], [5.05, 9.175, 10.721], [7.799, 3.003, 12.804], [4.058, 4.431, 12.692], [7.618, 5.392, 14.873], [6.003, 5.436, 11.101], [2.45, 4.68, 6.058], [6.457, 4.384, 8.29], [3.416, 8.642, 6.522], [3.221, 0.674, 7.701], [8.197, 5.745, 9.542], [1.993, 8.897, 7.318], [6.089, 3.212, 7.239], [2.058, 8.826, 17.272], [8.752, 9.887, 7.583], [2.376, 6.126, 6.752], [6.188, 8.374, 8.073], [5.011, 3.895, 6.235], [2.902, 1.518, 9.99], [1.502, 6.987, 13.301], [5.062, 1.732, 11.574], [9.232, 0.253, 6.284], [7.632, 5.483, 11.029], [8.987, 7.356, 13.066], [0.744, 7.982, 7.845], [3.233, 3.182, 8.054], [9.786, 8.64, 7.756], [1.287, 7.553, 9.398], [7.53, 5.58, 8.077], [8.826, 3.444, 6.862], [0.48, 1.343, 7.901], [0.002, 1.269, 6.342], [3.533, 9.895, 5.492], [3.431, 5.74, 10.596], [3.462, 3.5, 6.454], [7.404, 2.807, 6.391], [4.726, 8.61, 7.455], [8.807, 0.345, 8.902], [3.287, 2.171, 5.548], [4.776, 3.12, 10.633], [3.953, 1.818, 8.603], [3.56, 1.687, 20.851], [2.821, 0.724, 6.095], [4.119, 1.457, 12.847], [9.991, 2.781, 5.935], [6.449, 2.185, 12.359], [9.069, 2.975, 8.404], [4.567, 4.704, 11.142], [6.768, 6.92, 7.655], [9.789, 1.638, 8.962], [0.836, 6.633, 6.914], [2.427, 4.123, 12.911], [7.237, 9.408, 7.409], [5.144, 0.383, 10.591], [0.113, 1.822, 10.34], [4.672, 6.656, 18.32], [3.229, 7.18, 5.841], [1.272, 0.677, 5.581], [8.087, 6.798, 11.849], [7.178, 4.0, 14.064], [6.19, 8.623, 9.683], [9.006, 1.868, 20.816], [8.817, 5.589, 20.872], [6.754, 9.42, 16.349], [9.995, 5.367, 24.459], [1.938, 5.373, 24.498], [7.506, 3.624, 22.69], [8.313, 9.143, 17.595], [0.79, 0.117, 24.079], [1.544, 2.021, 17.673], [10.032, 3.616, 22.502], [1.939, 8.866, 24.498], [8.003, 4.942, 16.413], [4.739, 5.379, 24.44], [4.99, 0.054, 20.254], [3.37, 8.871, 22.964], [5.048, 3.843, 20.293], [0.093, 7.272, 20.322], [10.467, 5.431, 19.049], [4.741, 1.878, 24.442], [6.445, 6.478, 15.172], [10.032, 7.118, 22.502], [4.78, 7.123, 22.482], [8.683, 8.674, 20.862], [5.844, 8.546, 20.361], [8.623, 5.374, 22.986], [6.309, 3.968, 18.566], [8.622, 1.874, 22.986], [0.79, 7.119, 24.081], [7.508, 7.126, 22.691], [6.03, 0.127, 24.074], [4.739, 8.876, 24.438], [9.823, 10.433, 20.332], [0.791, 3.618, 24.081], [2.252, 0.119, 22.68], [4.779, 3.622, 22.485], [1.102, 0.596, 19.711], [5.955, 5.707, 20.482], [3.521, 5.238, 20.893], [6.032, 3.625, 24.073], [6.084, 1.984, 20.211], [4.86, 4.499, 16.109], [7.179, 5.376, 24.503], [0.796, 8.996, 20.991], [2.254, 3.622, 22.683], [9.995, 8.875, 24.458], [7.165, 1.998, 18.468], [2.57, 3.55, 14.423], [1.941, 1.868, 24.498], [3.492, 9.054, 20.711], [6.032, 7.126, 24.07], [2.037, 7.229, 19.657], [3.616, 0.2, 18.631], [4.966, 0.19, 16.829], [5.908, 5.506, 17.305], [6.149, 1.802, 16.643], [3.371, 1.871, 22.966], [7.182, 1.878, 24.508], [7.504, 0.128, 22.692], [4.124, 7.017, 20.196], [7.179, 8.878, 24.504], [3.37, 5.374, 22.966], [2.006, 9.301, 19.259], [2.251, 7.121, 22.679], [8.622, 8.877, 22.985], [8.648, 0.384, 18.604], [10.247, 8.707, 18.818], [8.92, 3.383, 18.447], [4.778, 0.124, 22.485], [9.999, 1.868, 24.455], [10.03, 0.115, 22.499], [7.266, 7.185, 20.332], [9.71, 3.749, 20.294], [1.265, 9.505, 14.615], [9.822, 5.037, 17.321], [6.242, 8.573, 14.355], [6.144, 0.072, 18.575], [3.502, 1.605, 15.907], [8.861, 6.139, 14.173], [1.857, 3.098, 11.825], [10.091, 0.145, 13.626], [1.12, 3.304, 20.187], [9.619, 9.325, 16.099], [0.049, 7.585, 12.767], [2.348, 2.205, 19.384], [0.537, 1.517, 15.03], [8.876, 1.937, 13.245], [3.107, 9.911, 13.357], [0.787, 8.329, 16.04], [10.146, 6.765, 16.755], [1.406, 0.507, 12.153], [1.481, 6.931, 14.933], [8.381, 8.789, 13.535], [4.874, 2.941, 14.726], [1.732, 2.508, 15.887], [7.706, 7.314, 18.401], [0.576, 4.098, 16.366]]}, "structure_after_r2SCAN": {"cell_angstrom": [10.5, 10.5, 30.0], "elements": "Si O O O O O Si O O O O O Si Si O Si O O O Si O O O Si O Si Si Si O O Si Si O Si Si Si O O O Si Si O Si O O Si O O O O O Si O Si O O O O Si O Si O Si O O O O O O O O O O O O O O O Hf Hf O O O O O Hf Hf Hf Hf O O O O O O O Hf O Hf Hf O Hf O Hf Hf O O O O O Hf O O O O O O Hf O O O Hf O O Hf Hf O Hf O O Hf O Hf Hf O Hf O O O O O O Hf Hf O Ta Gd O O O O Gd O O O Ta O O Gd Ta O O O O Gd Ta O O", "tags": "110111110011111110000100100001110110001000001000001010101010001011100111111222121221212111212211212222212221112112122112121111122212212211122211111111111111111111111111", "positions_angstrom": [[1.595, 1.647, 10.978], [1.453, 5.359, 12.714], [5.498, 1.942, 8.061], [5.111, 9.0, 12.254], [2.554, 7.809, 12.612], [3.684, 8.353, 10.063], [2.813, 7.01, 9.661], [3.436, 3.32, 18.677], [8.62, 5.064, 6.961], [3.021, 6.167, 8.267], [4.377, 9.608, 15.034], [8.137, 4.093, 11.584], [4.998, 9.18, 10.658], [7.696, 3.01, 12.716], [4.019, 4.392, 12.614], [7.518, 5.378, 14.8], [5.922, 5.39, 10.954], [2.45, 4.68, 6.058], [6.457, 4.384, 8.29], [3.416, 8.642, 6.522], [3.221, 0.674, 7.701], [8.212, 5.769, 9.526], [1.993, 8.897, 7.318], [6.089, 3.212, 7.239], [1.861, 8.78, 17.14], [8.752, 9.887, 7.583], [2.376, 6.126, 6.752], [6.188, 8.374, 8.073], [5.011, 3.895, 6.235], [2.868, 1.491, 9.96], [1.378, 6.915, 13.165], [4.965, 1.714, 11.495], [9.232, 0.253, 6.284], [7.545, 5.471, 10.961], [8.881, 7.334, 12.97], [0.744, 7.982, 7.845], [3.233, 3.182, 8.054], [9.786, 8.64, 7.756], [1.255, 7.551, 9.395], [7.53, 5.58, 8.077], [8.826, 3.444, 6.862], [0.48, 1.343, 7.901], [0.002, 1.269, 6.342], [3.533, 9.895, 5.492], [3.347, 5.73, 10.582], [3.462, 3.5, 6.454], [7.404, 2.807, 6.391], [4.726, 8.61, 7.455], [8.807, 0.345, 8.902], [3.287, 2.171, 5.548], [4.682, 3.089, 10.532], [3.953, 1.818, 8.603], [3.29, 1.618, 20.68], [2.821, 0.724, 6.095], [4.024, 1.403, 12.755], [9.991, 2.781, 5.935], [6.329, 2.215, 12.285], [9.069, 2.975, 8.404], [4.487, 4.676, 11.056], [6.768, 6.92, 7.655], [9.789, 1.638, 8.962], [0.836, 6.633, 6.914], [2.393, 4.087, 12.863], [7.237, 9.408, 7.409], [5.104, 0.382, 10.493], [0.077, 1.839, 10.343], [4.46, 6.593, 18.171], [3.229, 7.18, 5.841], [1.272, 0.677, 5.581], [7.876, 6.787, 11.832], [7.096, 4.004, 13.968], [6.178, 8.611, 9.682], [8.702, 1.798, 20.628], [8.517, 5.509, 20.692], [6.609, 9.416, 16.239], [9.696, 5.299, 24.259], [1.639, 5.304, 24.298], [7.207, 3.556, 22.49], [8.121, 9.055, 17.478], [0.491, 0.049, 23.879], [1.359, 1.778, 17.461], [9.733, 3.548, 22.302], [1.64, 8.798, 24.298], [7.892, 4.881, 16.318], [4.441, 5.31, 24.24], [4.74, -0.02, 20.106], [3.071, 8.803, 22.764], [4.77, 3.771, 20.103], [-0.153, 7.201, 20.166], [10.267, 5.33, 18.969], [4.442, 1.81, 24.242], [6.349, 6.458, 15.117], [9.733, 7.05, 22.302], [4.482, 7.055, 22.282], [8.395, 8.613, 20.674], [5.572, 8.464, 20.192], [8.324, 5.306, 22.786], [6.107, 3.896, 18.455], [8.324, 1.806, 22.786], [0.491, 7.051, 23.881], [7.209, 7.058, 22.491], [5.732, 0.058, 23.874], [4.441, 8.808, 24.238], [9.569, 10.364, 20.163], [0.493, 3.55, 23.881], [1.953, 0.05, 22.48], [4.481, 3.554, 22.285], [0.844, 0.492, 19.558], [5.681, 5.639, 20.316], [3.256, 5.168, 20.698], [5.734, 3.557, 23.873], [5.796, 1.916, 20.064], [4.819, 4.475, 16.003], [6.881, 5.308, 24.303], [0.526, 8.914, 20.837], [1.956, 3.554, 22.483], [9.696, 8.807, 24.258], [6.962, 1.927, 18.375], [2.555, 3.556, 14.384], [1.643, 1.8, 24.298], [3.231, 8.977, 20.551], [5.734, 7.058, 23.87], [1.776, 7.172, 19.483], [3.395, 0.122, 18.502], [4.799, 0.121, 16.72], [5.798, 5.497, 17.233], [6.01, 1.728, 16.538], [3.072, 1.803, 22.766], [6.884, 1.81, 24.308], [7.205, 0.06, 22.492], [3.866, 6.944, 20.016], [6.881, 8.809, 24.304], [3.072, 5.305, 22.766], [1.761, 9.225, 19.116], [1.953, 7.053, 22.479], [8.323, 8.809, 22.784], [8.433, 0.305, 18.447], [9.991, 8.621, 18.676], [8.726, 3.294, 18.295], [4.48, 0.056, 22.285], [9.701, 1.8, 24.254], [9.732, 0.047, 22.299], [6.99, 7.108, 20.177], [9.464, 3.674, 20.143], [1.057, 9.417, 14.472], [9.697, 4.915, 17.211], [6.144, 8.524, 14.257], [5.935, 0.011, 18.473], [3.418, 1.516, 15.79], [8.756, 6.146, 14.107], [1.837, 3.021, 11.817], [9.978, 0.106, 13.368], [0.847, 3.166, 19.974], [9.405, 9.191, 15.996], [-0.07, 7.475, 12.582], [2.109, 2.084, 19.183], [0.518, 1.49, 14.731], [8.752, 1.926, 13.139], [2.986, 9.84, 13.288], [0.596, 8.242, 15.913], [10.036, 6.65, 16.657], [1.345, 0.406, 12.014], [1.311, 6.859, 14.793], [8.32, 8.789, 13.412], [4.855, 2.878, 14.653], [1.646, 2.424, 15.73], [7.418, 7.206, 18.23], [0.479, 3.978, 16.28]]}, "run_times": ["melt and quench of 2 cells with the learned potential PET-MAD, 64 runs (168 atoms): 2,312 to 5,656 s each on 4 vCPUs (AMD EPYC, Intel Xeon).", "r²SCAN relaxation in VASP, 128 runs (168 atoms): 1,260 to 5,704 s each on 16 vCPUs (AMD EPYC, Intel Xeon).", "HSE06 single point in VASP, 4 runs (168 atoms): 2,047 to 4,325 s each on 16 vCPUs (AMD EPYC)."]}